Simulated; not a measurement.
{"material": "Sr₀.₅Pb₀.₅HfO₃/SrZrO₃ on SrZrO₃(001)", "family": "junctions of perovskite oxides", "design": {"substrate": "SrZrO3", "face": "001", "first": "Sr0.5Pb0.5HfO3", "second": "SrZrO3"}, "junction": "Sr₀.₅Pb₀.₅HfO₃/SrZrO₃ on SrZrO₃(001)", "structure": "perovskite", "substrate": "SrZrO₃", "face": "(001)", "method": {"program": "dft", "version": "0.2.0 for most permittivities and relaxations of superlattices", "settings": "PAW at 520 eV. Each layer is relaxed in r²SCAN as a strained bulk crystal. Its band edges are those of a dielectric-dependent hybrid, which is PBE0 with its share of exact exchange set once to the inverse of the layer's electronic permittivity in r²SCAN. r²SCAN adds the shifts from a finer k-mesh and from spin–orbit coupling. The potentials at the atoms of an r²SCAN superlattice line up the two layers, whose middles are held while the interfaces relax, and the barriers are the mean of its two interfaces'."}, "check_against_measurements": {"summary": "The barrier for holes was compared with five measured junctions (Schafranek et al., 2011; Treske et al., 2015; Baniecki et al., 2017; Kim et al., 2019; Hoffmann et al., 2026), which are too few for a verdict. Two of the five are photoemission values that their authors think 0.3 and 0.4 eV too small, and two more junctions were left out since laboratories disagree. Its mean error was 0.58 eV in a value, more than the measured values' mean size of 0.34 eV, and 0.43 eV in a change between two junctions, which beats predicting no change (0.73 eV) only through one of the five. Two barriers calculated as 1.1 eV were measured as 0.16 and 0.30 eV, and one calculated as −0.54 eV as 0.15 eV. HSE06, which hadn't been chosen beforehand, did better on the same five, with 0.37 eV in a value and 0.16 eV in a change. The barrier for electrons did worse than predicting no change, with a mean error of 1.2 eV on six junctions, whose values were derived from valence offsets and gaps, or from tunnelling fits that their authors call underestimates (Kim et al., 2017 and 2019; Cho et al., 2021). Alloys and the gaps are unchecked.", "properties": {"barrier for holes": {"bar": "missed, with too few cases, an error in a change of 0.43 eV, against a bar of 0.35 and 0.73 for predicting no change, and an error in a value of 0.58 eV, against a bar of 0.17", "least_change_taken_as_resolved": "0.75 eV"}}, "failed": {"barrier for electrons": "an error in a change of 0.83 eV, against a bar of 0.13 and 0.27 for predicting no change"}}, "warnings": "An alloy is one small ordered cell, the interfaces are undoped, and the atoms don't vibrate. Whether a layer could be grown, or would relax its strain, separate or take another structure, is untested. Each bulk layer keeps a centre of inversion, so a ferroelectric is calculated unpolarised. The superlattice's free planes can polarise. In five junctions with a titanate, barring their moves in the plane changed the r²SCAN line-up by up to 0.05 eV. Relaxed in the DFT code's r²SCAN, eleven alloys' lattice constants lay from 0.1% below to 0.8% above the interpolated ones, so an alloy's strains can be out by that much. Two B cations in equal amounts are in rock-salt order, whose gap may be far from a random alloy's. The layers share an AO plane at one interface and a BO₂ plane at the other, and the barriers are the mean of the two. Those planes leave no charge even where the cations' valences differ, so any electron gas is left out.", "definitions": "The barrier for electrons is the second layer's conduction edge less the first's, and that for holes is the first's valence edge less the second's. Of the four methods, the last is the result, and the only one that the check against measurements speaks of. The substrate only sets the lattice in the plane. Strain is positive under tension, against a lattice that in an alloy is interpolated linearly between calculated ones.", "barriers_from_the_first_layer_into_the_second_eV": {"r²SCAN": {"electrons": -0.338, "holes": 0.752}, "HSE06": {"electrons": -0.218, "holes": 1.036}, "dielectric-dependent hybrid": {"electrons": -0.12, "holes": 1.191}, "that hybrid with spin–orbit coupling": {"electrons": 0.431, "holes": 1.197}}, "calculated_alignment": "straddling (type I)", "layers": [{"material": "Sr₀.₅Pb₀.₅HfO₃", "is_an_ordered_model_of_an_alloy": true, "strains_along_the_cell_vectors_in_the_plane_percent": [0.26, 0.26], "principal_strains_in_the_plane_percent": [0.26, 0.26], "strain_along_the_growth_percent": -0.25, "mean_bonds_A": {"Hf–O": 2.087}, "mean_B_O_B_angles_degrees": {"in the plane": 159.1, "across the plane": 158.0}, "electronic_permittivity_r2scan": 4.85, "share_of_exact_exchange": 0.206, "orbitals_of_the_edges_r2scan": {"valence": {"O 2p": 0.77, "Pb 6s": 0.221}, "conduction": {"O 2s": 0.108, "O 2p": 0.121, "Hf 5s": 0.006, "Hf 6s": 0.013, "Hf 5d": 0.088, "Sr 5s": 0.084, "Pb 6p": 0.575}}, "gap_eV": {"r²SCAN": 3.869, "HSE06": 4.484, "dielectric-dependent hybrid": 4.861, "that hybrid with spin–orbit coupling": 4.297}, "structure_before_relaxing_A": {"symbols": ["O", "O", "O", "O", "O", "O", "O", "O", "O", "O", "O", "O", "Hf", "Hf", "Hf", "Hf", "Sr", "Pb", "Sr", "Pb"], "cell": [[5.812, 0.0, 0.0], [0.0, 5.812, 0.0], [0.0, 0.0, 8.185299]], "positions": [[1.3077, 1.5983, -0.204637], [4.2137, 1.3077, 0.204637], [1.5983, 4.5043, -0.204637], [4.5043, 4.2137, 0.204637], [0.290593, 0.0, 2.046325], [2.615407, 2.906, 2.046325], [1.3077, 1.5983, 4.297287], [4.2137, 1.3077, 3.888012], [1.5983, 4.5043, 4.297287], [4.5043, 4.2137, 3.888012], [-0.290593, 0.0, 6.138974], [3.196593, 2.906, 6.138974], [0.0, 0.0, 0.0], [2.906, 2.906, 0.0], [0.0, 0.0, 4.092649], [2.906, 2.906, 4.092649], [2.906, 0.0, 2.046325], [0.0, 2.906, 2.046325], [2.906, 0.0, 6.138974], [0.0, 2.906, 6.138974]]}, "structure_after_relaxing_A": {"symbols": ["O", "O", "O", "O", "O", "O", "O", "O", "O", "O", "O", "O", "Hf", "Hf", "Hf", "Hf", "Sr", "Pb", "Sr", "Pb"], "cell": [[5.812, 0.0, 0.0], [0.0, 5.812, 0.0], [0.0, 0.0, 8.177147]], "positions": [[1.310199, 1.597224, 7.847483], [4.172604, 1.26852, 0.263988], [1.639396, 4.54348, 7.913159], [4.501801, 4.214776, 0.329664], [0.399312, 0.06539, 2.044287], [2.51701, 2.952099, 2.044287], [1.310199, 1.597224, 4.418237], [4.172604, 1.26852, 3.824586], [1.639396, 4.54348, 4.352561], [4.501801, 4.214776, 3.75891], [5.412688, -0.06539, 6.13286], [3.29499, 2.859901, 6.13286], [0.0, -0.0, -0.0], [2.906, 2.906, -0.0], [0.0, -0.0, 4.088573], [2.906, 2.906, 4.088573], [2.930118, -0.124206, 2.044287], [-0.057399, 2.836178, 2.044287], [2.881882, 0.124206, 6.13286], [0.057399, 2.975822, 6.13286]]}}, {"material": "SrZrO₃", "is_an_ordered_model_of_an_alloy": false, "strains_along_the_cell_vectors_in_the_plane_percent": [0.0, 0.0], "principal_strains_in_the_plane_percent": [0.0, 0.0], "strain_along_the_growth_percent": -0.1, "mean_bonds_A": {"Zr–O": 2.1}, "mean_B_O_B_angles_degrees": {"in the plane": 156.2, "across the plane": 155.5}, "electronic_permittivity_r2scan": 4.25, "share_of_exact_exchange": 0.236, "orbitals_of_the_edges_r2scan": {"valence": {"O 2p": 0.979, "Sr 5s": 0.009}, "conduction": {"O 2p": 0.024, "Zr 4d": 0.976}}, "gap_eV": {"r²SCAN": 4.283, "HSE06": 5.302, "dielectric-dependent hybrid": 5.932, "that hybrid with spin–orbit coupling": 5.925}, "structure_before_relaxing_A": {"symbols": ["O", "O", "O", "O", "O", "O", "O", "O", "O", "O", "O", "O", "Zr", "Zr", "Zr", "Zr", "Sr", "Sr", "Sr", "Sr"], "cell": [[5.812, 0.0, 0.0], [0.0, 5.812, 0.0], [0.0, 0.0, 8.22]], "positions": [[1.3077, 1.5983, -0.205485], [4.2137, 1.3077, 0.205485], [1.5983, 4.5043, -0.205485], [4.5043, 4.2137, 0.205485], [0.290621, 0.0, 2.055], [2.615379, 2.906, 2.055], [1.3077, 1.5983, 4.315485], [4.2137, 1.3077, 3.904515], [1.5983, 4.5043, 4.315485], [4.5043, 4.2137, 3.904515], [-0.290621, 0.0, 6.165], [3.196621, 2.906, 6.165], [0.0, 0.0, 0.0], [2.906, 2.906, 0.0], [0.0, 0.0, 4.11], [2.906, 2.906, 4.11], [2.906, 0.0, 2.055], [0.0, 2.906, 2.055], [2.906, 0.0, 6.165], [0.0, 2.906, 6.165]]}, "structure_after_relaxing_A": {"symbols": ["O", "O", "O", "O", "O", "O", "O", "O", "O", "O", "O", "O", "Zr", "Zr", "Zr", "Zr", "Sr", "Sr", "Sr", "Sr"], "cell": [[5.812, 0.0, 0.0], [0.0, 5.812, 0.0], [0.0, 0.0, 8.211578]], "positions": [[1.249176, 1.657868, 7.889033], [4.155176, 1.248132, 0.322545], [1.656824, 4.563868, 7.889033], [4.562824, 4.154132, 0.322545], [0.433001, 0.10454, 2.052894], [2.472999, 3.01054, 2.052894], [1.249176, 1.657868, 4.428333], [4.155176, 1.248132, 3.783244], [1.656824, 4.563868, 4.428333], [4.562824, 4.154132, 3.783244], [5.378999, -0.10454, 6.158683], [3.339001, 2.80146, 6.158683], [0.0, 0.0, 0.0], [2.906, 2.906, 0.0], [0.0, 0.0, 4.105789], [2.906, 2.906, 4.105789], [2.941757, -0.168638, 2.052894], [-0.035757, 2.737362, 2.052894], [2.870243, 0.168638, 6.158683], [0.035757, 3.074638, 6.158683]]}}], "superlattice": {"thicknesses_A": {"Sr₀.₅Pb₀.₅HfO₃": 22.5, "SrZrO₃": 26.7}, "atoms_held": [1, 3, 6, 8, 11, 14, 17, 20, 23, 26, 29, 31, 34, 36, 39, 42, 45, 48, 51, 53, 56, 59, 63, 66, 70, 73, 76, 79, 82, 85, 89, 92, 95, 98, 102, 105, 108, 111, 115, 118], "structure_before_relaxing_A": {"symbols": ["O", "O", "O", "O", "O", "O", "O", "O", "O", "O", "O", "O", "O", "O", "O", "O", "O", "O", "O", "O", "O", "O", "O", "O", "O", "O", "O", "O", "O", "O", "O", "O", "O", "Hf", "Hf", "Hf", "Hf", "Hf", "Hf", "Hf", "Hf", "Hf", "Hf", "Hf", "Sr", "Sr", "Sr", "Pb", "Pb", "Pb", "Sr", "Sr", "Pb", "Pb", "Pb", "O", "O", "O", "O", "O", "O", "O", "O", "O", "O", "O", "O", "O", "O", "O", "O", "O", "O", "O", "O", "O", "O", "O", "O", "O", "O", "O", "O", "O", "O", "O", "O", "O", "O", "O", "O", "O", "O", "O", "Zr", "Zr", "Zr", "Zr", "Zr", "Zr", "Zr", "Zr", "Zr", "Zr", "Zr", "Zr", "Zr", "Sr", "Sr", "Sr", "Sr", "Sr", "Sr", "Sr", "Sr", "Sr", "Sr", "Sr", "Sr", "Sr"], "cell": [[5.812, 0.0, 0.0], [0.0, 5.812, 0.0], [0.0, 0.0, 49.174783]], "positions": [[1.310199, 1.597224, 48.845119], [1.310199, 1.597224, 7.847483], [1.310199, 1.597224, 16.02463], [4.172604, 1.26852, 8.441135], [4.172604, 1.26852, 16.618282], [1.639396, 4.54348, 48.910795], [1.639396, 4.54348, 7.913159], [1.639396, 4.54348, 16.090306], [4.501801, 4.214776, 8.506811], [4.501801, 4.214776, 16.683958], [0.399312, 0.06539, 2.044287], [0.399312, 0.06539, 10.221434], [0.399312, 0.06539, 18.398581], [2.51701, 2.952099, 2.044287], [2.51701, 2.952099, 10.221434], [2.51701, 2.952099, 18.398581], [1.310199, 1.597224, 4.418237], [1.310199, 1.597224, 12.595384], [1.310199, 1.597224, 20.772531], [4.172604, 1.26852, 3.824586], [4.172604, 1.26852, 12.001733], [4.172604, 1.26852, 20.17888], [1.639396, 4.54348, 4.352561], [1.639396, 4.54348, 12.529708], [1.639396, 4.54348, 20.706855], [4.501801, 4.214776, 3.75891], [4.501801, 4.214776, 11.936057], [4.501801, 4.214776, 20.113204], [5.412688, 5.74661, 6.13286], [5.412688, 5.74661, 14.310007], [3.29499, 2.859901, 6.13286], [3.29499, 2.859901, 14.310007], [3.29499, 2.859901, 22.487154], [0.0, 0.0, 0.0], [0.0, 0.0, 8.177147], [0.0, 0.0, 16.354294], [2.906, 2.906, 8.177147], [2.906, 2.906, 16.354294], [0.0, 0.0, 4.088573], [0.0, 0.0, 12.26572], [0.0, 0.0, 20.442867], [2.906, 2.906, 4.088573], [2.906, 2.906, 12.26572], [2.906, 2.906, 20.442867], [2.930118, 5.687794, 2.044287], [2.930118, 5.687794, 10.221434], [2.930118, 5.687794, 18.398581], [5.754601, 2.836178, 2.044287], [5.754601, 2.836178, 10.221434], [5.754601, 2.836178, 18.398581], [2.881882, 0.124206, 6.13286], [2.881882, 0.124206, 14.310007], [0.057399, 2.975822, 6.13286], [0.057399, 2.975822, 14.310007], [0.057399, 2.975822, 22.487154], [1.249176, 1.657868, 24.217504], [1.249176, 1.657868, 32.429082], [1.249176, 1.657868, 40.64066], [4.155176, 1.248132, 24.862594], [4.155176, 1.248132, 33.074172], [4.155176, 1.248132, 41.28575], [4.155176, 1.248132, 0.322545], [1.656824, 4.563868, 24.217504], [1.656824, 4.563868, 32.429082], [1.656824, 4.563868, 40.64066], [4.562824, 4.154132, 24.862594], [4.562824, 4.154132, 33.074172], [4.562824, 4.154132, 41.28575], [4.562824, 4.154132, 0.322545], [0.433001, 0.10454, 26.592943], [0.433001, 0.10454, 34.804521], [0.433001, 0.10454, 43.016099], [2.472999, 3.01054, 26.592943], [2.472999, 3.01054, 34.804521], [2.472999, 3.01054, 43.016099], [1.249176, 1.657868, 28.968382], [1.249176, 1.657868, 37.17996], [1.249176, 1.657868, 45.391538], [4.155176, 1.248132, 28.323293], [4.155176, 1.248132, 36.534871], [4.155176, 1.248132, 44.746449], [1.656824, 4.563868, 28.968382], [1.656824, 4.563868, 37.17996], [1.656824, 4.563868, 45.391538], [4.562824, 4.154132, 28.323293], [4.562824, 4.154132, 36.534871], [4.562824, 4.154132, 44.746449], [5.378999, 5.70746, 22.487154], [5.378999, 5.70746, 30.698732], [5.378999, 5.70746, 38.91031], [5.378999, 5.70746, 47.121888], [3.339001, 2.80146, 30.698732], [3.339001, 2.80146, 38.91031], [3.339001, 2.80146, 47.121888], [0.0, 0.0, 24.540049], [0.0, 0.0, 32.751627], [0.0, 0.0, 40.963205], [2.906, 2.906, 24.540049], [2.906, 2.906, 32.751627], [2.906, 2.906, 40.963205], [2.906, 2.906, 0.0], [0.0, 0.0, 28.645838], [0.0, 0.0, 36.857416], [0.0, 0.0, 45.068994], [2.906, 2.906, 28.645838], [2.906, 2.906, 36.857416], [2.906, 2.906, 45.068994], [2.941757, 5.643362, 26.592943], [2.941757, 5.643362, 34.804521], [2.941757, 5.643362, 43.016099], [5.776243, 2.737362, 26.592943], [5.776243, 2.737362, 34.804521], [5.776243, 2.737362, 43.016099], [2.870243, 0.168638, 22.487154], [2.870243, 0.168638, 30.698732], [2.870243, 0.168638, 38.91031], [2.870243, 0.168638, 47.121888], [0.035757, 3.074638, 30.698732], [0.035757, 3.074638, 38.91031], [0.035757, 3.074638, 47.121888]]}, "structure_after_relaxing_A": {"symbols": ["O", "O", "O", "O", "O", "O", "O", "O", "O", "O", "O", "O", "O", "O", "O", "O", "O", "O", "O", "O", "O", "O", "O", "O", "O", "O", "O", "O", "O", "O", "O", "O", "O", "Hf", "Hf", "Hf", "Hf", "Hf", "Hf", "Hf", "Hf", "Hf", "Hf", "Hf", "Sr", "Sr", "Sr", "Pb", "Pb", "Pb", "Sr", "Sr", "Pb", "Pb", "Pb", "O", "O", "O", "O", "O", "O", "O", "O", "O", "O", "O", "O", "O", "O", "O", "O", "O", "O", "O", "O", "O", "O", "O", "O", "O", "O", "O", "O", "O", "O", "O", "O", "O", "O", "O", "O", "O", "O", "O", "Zr", "Zr", "Zr", "Zr", "Zr", "Zr", "Zr", "Zr", "Zr", "Zr", "Zr", "Zr", "Zr", "Sr", "Sr", "Sr", "Sr", "Sr", "Sr", "Sr", "Sr", "Sr", "Sr", "Sr", "Sr", "Sr"], "cell": [[5.812, 0.0, 0.0], [0.0, 5.812, 0.0], [0.0, 0.0, 49.174783]], "positions": [[1.274111, 1.612917, 48.820611], [1.310199, 1.597224, 7.847483], [1.30658, 1.605225, 16.02463], [4.172604, 1.26852, 8.441135], [4.189982, 1.289879, 16.624807], [1.618444, 4.536593, 48.845287], [1.639396, 4.54348, 7.913159], [1.638858, 4.551573, 16.090993], [4.501801, 4.214776, 8.506811], [4.482332, 4.239884, 16.677894], [0.389624, -0.101724, 2.038479], [0.399312, 0.06539, 10.221434], [0.404463, 0.136995, 18.394498], [2.541549, 3.005739, 2.046691], [2.51701, 2.952099, 10.221434], [2.507889, 2.940067, 18.393689], [1.338557, 1.562879, 4.399406], [1.310199, 1.597224, 12.595384], [1.325158, 1.593332, 20.745144], [4.162866, 1.256229, 3.839469], [4.172604, 1.26852, 12.001733], [4.22118, 1.321598, 20.133868], [1.606608, 4.509108, 4.384671], [1.639396, 4.54348, 12.529708], [1.65117, 4.561396, 20.687103], [4.492789, 4.219974, 3.772967], [4.501801, 4.214776, 11.936057], [4.461369, 4.268355, 20.13802], [5.410821, 5.697816, 6.132161], [5.412688, 5.74661, 14.310007], [3.303352, 2.870131, 6.135992], [3.29499, 2.859901, 14.310007], [3.267428, 2.796679, 22.485133], [-0.005028, 0.048032, -0.016291], [0.0, 0.0, 8.177147], [-0.001217, -0.015849, 16.346298], [2.906, 2.906, 8.177147], [2.908963, 2.913252, 16.355571], [-0.004381, 0.037932, 4.091689], [0.0, 0.0, 12.26572], [0.008153, -0.04556, 20.431268], [2.90427, 2.905895, 4.094811], [2.906, 2.906, 12.26572], [2.910142, 2.912477, 20.43372], [2.928772, 5.696213, 2.052656], [2.930118, 5.687794, 10.221434], [2.935643, 5.695089, 18.396363], [5.765772, 3.05312, 2.037069], [5.754601, 2.836178, 10.221434], [5.76661, 2.711441, 18.398264], [2.878796, 0.126451, 6.132606], [2.881882, 0.124206, 14.310007], [0.053665, 3.052654, 6.128337], [0.057399, 2.975822, 14.310007], [0.036907, 2.726063, 22.483734], [1.247099, 1.67111, 24.274335], [1.249176, 1.657868, 32.429082], [1.249151, 1.658946, 40.639379], [4.175767, 1.268804, 24.871673], [4.155176, 1.248132, 33.074172], [4.154489, 1.248912, 41.285026], [4.128199, 1.213744, 0.250397], [1.720632, 4.624187, 24.285756], [1.656824, 4.563868, 32.429082], [1.656613, 4.5652, 40.640774], [4.549879, 4.179744, 24.899268], [4.562824, 4.154132, 33.074172], [4.563114, 4.155203, 41.285389], [4.550699, 4.17065, 0.265764], [0.428385, 0.11176, 26.596071], [0.433001, 0.10454, 34.804521], [0.431034, 0.109141, 43.016082], [2.474197, 2.998536, 26.601403], [2.472999, 3.01054, 34.804521], [2.473324, 3.011924, 43.01303], [1.250388, 1.653088, 28.971707], [1.249176, 1.657868, 37.17996], [1.242818, 1.667039, 45.38795], [4.157204, 1.243966, 28.333368], [4.155176, 1.248132, 36.534871], [4.150181, 1.247351, 44.750284], [1.659293, 4.561753, 28.971299], [1.656824, 4.563868, 37.17996], [1.657275, 4.56992, 45.380625], [4.567604, 4.146785, 28.326846], [4.562824, 4.154132, 36.534871], [4.563741, 4.157027, 44.748185], [5.425191, 5.950435, 22.481914], [5.378495, 5.704292, 30.700769], [5.378999, 5.70746, 38.91031], [5.391902, 5.704529, 47.126923], [3.339966, 2.800216, 30.701822], [3.339001, 2.80146, 38.91031], [3.333928, 2.819323, 47.113483], [0.010324, -0.058178, 24.554262], [0.0, 0.0, 32.751627], [-0.000548, 0.001464, 40.962633], [2.916277, 2.902035, 24.556367], [2.906, 2.906, 32.751627], [2.90623, 2.906795, 40.961282], [2.893707, 2.907125, -0.019842], [-0.000536, -0.007262, 28.651405], [0.0, 0.0, 36.857416], [0.000719, 0.004621, 45.068214], [2.907445, 2.903428, 28.65013], [2.906, 2.906, 36.857416], [2.903005, 2.906835, 45.063775], [2.940107, 5.647394, 26.5931], [2.941757, 5.643362, 34.804521], [2.940378, 5.643943, 43.015903], [5.77808, 2.707393, 26.599885], [5.776243, 2.737362, 34.804521], [5.776741, 2.740744, 43.016358], [2.888083, 0.12178, 22.468895], [2.870748, 0.168204, 30.699929], [2.870243, 0.168638, 38.91031], [2.875073, 0.157702, 47.123209], [0.035296, 3.07096, 30.699536], [0.035757, 3.074638, 38.91031], [0.031586, 3.092821, 47.11962]]}}, "run_times": ["r²SCAN relaxation of a strained layer in the DFT code, 4 runs (20 atoms): 45 to 121 s each on 16 vCPUs (AMD EPYC, Intel Xeon).", "r²SCAN bands and permittivity of a strained layer in the DFT code, 2 runs (20 atoms): 98 to 111 s each on 16 vCPUs (AMD EPYC, Intel Xeon).", "r²SCAN, HSE06, dielectric-dependent hybrid and spin–orbit levels of a strained layer in the DFT code, 2 runs (20 atoms): 223 to 235 s each on 16 vCPUs (AMD EPYC, Intel Xeon).", "r²SCAN relaxation of the superlattice (120 atoms): 402 s on 16 vCPUs (Intel Xeon)."]}